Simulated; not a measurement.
{"material": "Ag(111) on NbB(111) (CrB structure)", "family": "metal films on borides", "design": {"metal": "Ag(111)", "substrate": "NbB(111)"}, "interface": "Ag(111) on NbB(111) (CrB structure)", "metal_structure": "fcc", "model": "A clean film on a clean face, at 0 K. It is strained to a common cell with at least six of its atoms to a layer, and never to a smaller one or a multiple of that, even where the two lattices match, so it usually meets the face at many different sites. The work of adhesion is the work to part them, or twice the metal's surface energy if that is less. The contact angle follows from it by the Young–Dupré equation.", "method": "r²SCAN+rVV10 with PAW at 450 eV, in the DFT code. The learned potential PET-MAD searched for the face's reconstruction and the film's placing, and DFT relaxed the lowest that it found, with the ceramic's lower half held and the film's outer layers rigid. There is no dipole correction. Each material's crystal and surface energy, and an insulator's band edges, were calculated once beforehand, and aren't among this design's timed runs.", "check_against_measurements": {"summary": "The work of adhesion was compared with published wetting, mostly read at second hand (Samsonov 1973, Passerone 2006 and 2007, and others). Nearly all is of liquid drops, whose works were divided by 0.78, the median ratio of the liquids' measured tensions to the calculated surface energies. On 18 pairs, changes were 1.21 J/m² off, against 1.36 for predicting none. All 18 were calculated to wet fully, though 13 were measured at over 90°, perhaps on oxidised faces. Each value is then twice the metal's surface energy, whatever the substrate. With one disputed pair, Cu on TiB₂, the method is no better than predicting no change. The height is unchecked. Those pairs are all on TiB₂, ZrB₂ and HfB₂, so the other borides are unchecked, as are films of Sb, Bi and compounds.", "properties": {"work of adhesion": {"bar": "missed, with an error in a change of 1.21 J/m² where at most 0.45 was allowed, and 55% of signs right where 80% were needed", "least_change_taken_as_resolved": "1.3 J/m²"}}}, "work_of_adhesion_J_per_m2": 2.42, "work_to_part_J_per_m2": 2.42, "work_to_part_before_sides_relax_J_per_m2": 2.6, "work_to_part_by_PET_MAD_J_per_m2": 2.14, "given_back_as_sides_relax_J_per_m2": {"film": 0.14, "ceramic": 0.04}, "contact_angle_degrees": 18, "metal_surface_energy_J_per_m2": 1.24, "ceramic_surface_energy_mean_of_both_faces_J_per_m2": 3.44, "first_layer_above_highest_ceramic_atom_angstrom": 2.2, "first_layer_to_nearest_ceramic_atom": {"Ag–B": {"least_angstrom": 2.26, "mean_angstrom": 2.82, "film_atoms": 12, "film_atoms_near_the_least": 5, "near_means_within_angstrom": 0.35}, "Ag–Nb": {"least_angstrom": 2.72, "mean_angstrom": 2.91, "film_atoms": 12, "film_atoms_near_the_least": 11, "near_means_within_angstrom": 0.35}}, "in_the_top_angstrom_of_a_cell_of_the_bare_face": "2 B and 2 Nb", "area_angstrom2": 82.4, "film_principal_strains": [-0.012, -0.0337], "angle_as_laid_between_film_shortest_in_plane_bond_and_face_shortest_repeat_degrees": 7.7, "k_mesh": [5, 2, 1], "crystals": ["NbB is indexed in Cmcm, with a = 3.293 Å, b = 8.729 Å, c = 3.163 Å, as DFT relaxed it. It started from the Crystallography Open Database's entry 1511254, which PET-MAD relaxed first."], "structure_relaxed_by_PET_MAD": {"cell_angstrom": [[-3.503, 4.416, 0.0], [-11.655, -8.831, 0.0], [0.0, 0.0, 27.783]], "elements": ["B", "B", "B", "B", "Nb", "Nb", "Nb", "Nb", "Nb", "Nb", "Nb", "Nb", "B", "B", "B", "B", "B", "B", "B", "B", "Nb", "Nb", "Nb", "Nb", "Nb", "Nb", "Nb", "Nb", "B", "B", "B", "B", "B", "B", "B", "B", "Nb", "Nb", "Nb", "Nb", "Nb", "Nb", "Nb", "Nb", "B", "B", "B", "B", "B", "B", "B", "B", "Nb", "Nb", "Nb", "Nb", "Nb", "Nb", "Nb", "Nb", "B", "B", "B", "B", "Ag", "Ag", "Ag", "Ag", "Ag", "Ag", "Ag", "Ag", "Ag", "Ag", "Ag", "Ag", "Ag", "Ag", "Ag", "Ag", "Ag", "Ag", "Ag", "Ag", "Ag", "Ag", "Ag", "Ag", "Ag", "Ag", "Ag", "Ag", "Ag", "Ag", "Ag", "Ag", "Ag", "Ag", "Ag", "Ag", "Ag", "Ag", "Ag", "Ag", "Ag", "Ag", "Ag", "Ag", "Ag", "Ag", "Ag", "Ag"], "positions_angstrom": [[-9.255, -0.478, 5.5], [-10.417, -4.894, 5.5], [-3.428, 3.938, 5.5], [-4.59, -0.478, 5.5], [-5.82, -2.523, 5.596], [-10.485, -2.523, 5.596], [-11.647, -6.939, 5.596], [-4.657, 1.892, 5.596], [-8.124, -4.263, 6.088], [-12.788, -4.263, 6.088], [-2.296, 0.152, 6.088], [-6.961, 0.152, 6.088], [-8.265, -1.874, 6.096], [-9.428, -6.29, 6.096], [-2.438, 2.542, 6.096], [-3.6, -1.874, 6.096], [-9.235, -2.763, 7.583], [-10.397, -7.179, 7.583], [-3.408, 1.652, 7.583], [-4.57, -2.763, 7.583], [-9.355, -0.367, 7.799], [-10.517, -4.783, 7.799], [-3.527, 4.048, 7.799], [-4.69, -0.367, 7.799], [-6.98, -2.128, 8.24], [-11.645, -2.128, 8.24], [-12.807, -6.543, 8.24], [-5.818, 2.288, 8.24], [-8.271, -4.148, 8.431], [-12.936, -4.148, 8.431], [-2.444, 0.267, 8.431], [-7.109, 0.267, 8.431], [-8.054, -0.631, 9.832], [-9.211, -5.053, 9.841], [-13.88, -5.048, 9.845], [-3.394, -0.628, 9.852], [-9.352, -2.658, 10.033], [-10.509, -7.07, 10.032], [-3.528, 1.766, 10.039], [-4.69, -2.648, 10.032], [-6.958, -4.423, 10.425], [-11.62, -4.426, 10.442], [-1.139, 0.0, 10.459], [-5.808, 0.006, 10.458], [-7.098, -2.014, 10.651], [-11.749, -2.028, 10.663], [-12.921, -6.433, 10.671], [-5.946, 2.409, 10.676], [-8.026, -2.916, 12.044], [-12.67, -2.921, 12.058], [-2.202, 1.504, 12.07], [-6.878, 1.508, 12.08], [-8.192, -0.548, 12.204], [-9.328, -4.977, 12.223], [-14.009, -4.953, 12.233], [-3.56, -0.518, 12.25], [-5.828, -2.298, 12.648], [-10.46, -2.296, 12.671], [-11.618, -6.708, 12.652], [-4.68, 2.155, 12.671], [-7.059, -4.304, 12.68], [-11.702, -4.303, 12.744], [-1.235, 0.114, 12.78], [-5.914, 0.126, 12.798], [-12.532, -4.69, 14.917], [-14.259, -2.468, 15.264], [-15.36, -4.973, 14.954], [-16.353, -7.766, 15.216], [-17.214, -2.821, 14.655], [-18.075, -5.515, 15.086], [-19.111, -8.056, 14.78], [-20.171, -10.681, 14.996], [-20.893, -5.855, 15.241], [-21.93, -8.504, 14.91], [-11.536, -2.073, 15.242], [-13.28, 0.128, 15.03], [-11.206, -3.774, 17.51], [-12.96, -1.537, 17.591], [-14.022, -4.133, 17.5], [-15.076, -6.683, 17.429], [-15.819, -1.91, 17.469], [-16.834, -4.476, 17.451], [-17.903, -7.089, 17.498], [-18.955, -9.662, 17.492], [-19.625, -4.88, 17.588], [-20.695, -7.494, 17.455], [-21.743, -10.048, 17.494], [-23.497, -7.842, 17.427], [-9.88, -2.806, 19.93], [-11.632, -0.599, 19.93], [-12.699, -3.174, 19.93], [-13.765, -5.75, 19.93], [-14.45, -0.966, 19.93], [-15.517, -3.542, 19.93], [-16.583, -6.118, 19.93], [-17.65, -8.694, 19.93], [-18.335, -3.91, 19.93], [-19.402, -6.486, 19.93], [-20.468, -9.062, 19.93], [-22.22, -6.854, 19.93], [-12.47, -4.769, 22.283], [-14.222, -2.561, 22.283], [-15.288, -5.137, 22.283], [-16.355, -7.713, 22.283], [-17.04, -2.929, 22.283], [-18.106, -5.505, 22.283], [-19.173, -8.081, 22.283], [-20.24, -10.656, 22.283], [-20.925, -5.873, 22.283], [-21.991, -8.449, 22.283], [-11.404, -2.193, 22.283], [-13.155, 0.015, 22.283]]}, "structure_relaxed_by_DFT": {"cell_angstrom": [[-3.503, 4.416, 0.0], [-11.655, -8.831, 0.0], [0.0, 0.0, 27.783]], "elements": ["B", "B", "B", "B", "Nb", "Nb", "Nb", "Nb", "Nb", "Nb", "Nb", "Nb", "B", "B", "B", "B", "B", "B", "B", "B", "Nb", "Nb", "Nb", "Nb", "Nb", "Nb", "Nb", "Nb", "B", "B", "B", "B", "B", "B", "B", "B", "Nb", "Nb", "Nb", "Nb", "Nb", "Nb", "Nb", "Nb", "B", "B", "B", "B", "B", "B", "B", "B", "Nb", "Nb", "Nb", "Nb", "Nb", "Nb", "Nb", "Nb", "B", "B", "B", "B", "Ag", "Ag", "Ag", "Ag", "Ag", "Ag", "Ag", "Ag", "Ag", "Ag", "Ag", "Ag", "Ag", "Ag", "Ag", "Ag", "Ag", "Ag", "Ag", "Ag", "Ag", "Ag", "Ag", "Ag", "Ag", "Ag", "Ag", "Ag", "Ag", "Ag", "Ag", "Ag", "Ag", "Ag", "Ag", "Ag", "Ag", "Ag", "Ag", "Ag", "Ag", "Ag", "Ag", "Ag", "Ag", "Ag", "Ag", "Ag"], "positions_angstrom": [[-9.255, -0.478, 5.5], [-10.417, -4.894, 5.5], [-3.428, 3.938, 5.5], [-4.59, -0.478, 5.5], [-5.82, -2.523, 5.596], [-10.485, -2.523, 5.596], [-11.647, -6.939, 5.596], [-4.657, 1.892, 5.596], [-8.124, -4.263, 6.088], [-12.788, -4.263, 6.088], [-2.296, 0.152, 6.088], [-6.961, 0.152, 6.088], [-8.265, -1.874, 6.096], [-9.428, -6.29, 6.096], [-2.438, 2.542, 6.096], [-3.6, -1.874, 6.096], [-9.235, -2.763, 7.583], [-10.397, -7.179, 7.583], [-3.408, 1.652, 7.583], [-4.57, -2.763, 7.583], [-9.355, -0.367, 7.799], [-10.517, -4.783, 7.799], [-3.527, 4.048, 7.799], [-4.69, -0.367, 7.799], [-6.98, -2.128, 8.24], [-11.645, -2.128, 8.24], [-12.807, -6.543, 8.24], [-5.818, 2.288, 8.24], [-8.271, -4.148, 8.431], [-12.936, -4.148, 8.431], [-2.444, 0.267, 8.431], [-7.109, 0.267, 8.431], [-8.06, -0.625, 9.8], [-9.218, -5.045, 9.807], [-13.887, -5.042, 9.824], [-3.401, -0.622, 9.825], [-9.358, -2.648, 10.004], [-10.516, -7.063, 10.008], [-3.533, 1.775, 10.02], [-4.697, -2.639, 10.011], [-6.976, -4.398, 10.414], [-11.634, -4.399, 10.428], [-1.156, 0.023, 10.448], [-5.828, 0.028, 10.448], [-7.114, -1.997, 10.633], [-11.762, -2.008, 10.637], [-12.929, -6.414, 10.652], [-5.956, 2.425, 10.652], [-8.064, -2.892, 12.041], [-12.703, -2.9, 12.043], [-2.22, 1.52, 12.061], [-6.909, 1.53, 12.075], [-8.224, -0.509, 12.15], [-9.34, -4.941, 12.162], [-14.013, -4.925, 12.196], [-3.563, -0.496, 12.205], [-5.868, -2.264, 12.65], [-10.484, -2.256, 12.662], [-11.626, -6.664, 12.642], [-4.699, 2.183, 12.655], [-7.099, -4.266, 12.681], [-11.732, -4.267, 12.728], [-1.243, 0.147, 12.763], [-5.94, 0.157, 12.781], [-12.547, -4.706, 14.894], [-14.262, -2.469, 15.247], [-15.389, -4.939, 14.883], [-16.357, -7.767, 15.181], [-17.253, -2.795, 14.588], [-18.086, -5.509, 15.04], [-19.102, -8.052, 14.706], [-20.122, -10.712, 14.877], [-20.875, -5.845, 15.234], [-21.88, -8.54, 14.905], [-11.547, -2.073, 15.218], [-13.288, 0.12, 14.961], [-11.211, -3.788, 17.436], [-12.957, -1.535, 17.536], [-14.02, -4.138, 17.432], [-15.078, -6.68, 17.357], [-15.823, -1.918, 17.422], [-16.837, -4.48, 17.382], [-17.914, -7.096, 17.422], [-18.96, -9.668, 17.423], [-19.62, -4.876, 17.536], [-20.699, -7.502, 17.406], [-21.736, -10.062, 17.428], [-23.497, -7.849, 17.334], [-9.883, -2.807, 19.819], [-11.634, -0.599, 19.819], [-12.701, -3.175, 19.819], [-13.768, -5.751, 19.819], [-14.453, -0.967, 19.819], [-15.519, -3.543, 19.819], [-16.586, -6.119, 19.819], [-17.653, -8.694, 19.819], [-18.338, -3.911, 19.819], [-19.404, -6.487, 19.819], [-20.471, -9.062, 19.819], [-22.222, -6.855, 19.819], [-12.473, -4.77, 22.172], [-14.224, -2.562, 22.172], [-15.291, -5.138, 22.172], [-16.358, -7.713, 22.172], [-17.042, -2.93, 22.172], [-18.109, -5.506, 22.172], [-19.176, -8.081, 22.172], [-20.243, -10.657, 22.172], [-20.927, -5.874, 22.172], [-21.994, -8.449, 22.172], [-11.406, -2.194, 22.172], [-13.158, 0.014, 22.172]]}, "run_times": ["search of a film's placings with PET-MAD (112 atoms): 52 s on 16 vCPUs (AMD EPYC).", "r²SCAN+rVV10 relaxation of a slab, 5 runs (48 to 112 atoms): 70 to 383 s each on 16 vCPUs (AMD EPYC, Intel Xeon)."]}